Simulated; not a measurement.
{"formula": "C12H20N2O2", "space_group": "P-1", "property": "spin–orbit splittings at the band edges", "method": {"name": "r²SCAN with spin–orbit coupling", "program": "dft", "known_error": "In our tests on 11 semiconductors with no atom heavier than tellurium, r²SCAN's split-off energies were typically 5% under the measured ones (in Carrier and Wei, arXiv:cond-mat/0403409), while its gaps are usually too narrow, and its spin splittings have had only one test against measurement (Sakano et al., arXiv:1205.3005)."}, "notes": ["The bands, and so the gap, were made self-consistent with spin–orbit coupling, with no atom moved.", "The crystal has an inversion, which with time reversal keeps every level twofold, so no band's spins are split.", "Coordinates of k are in the reciprocal axes of the conventional cell.", "The remaining notes are on the crystal's structure and ground state.", "In a crystal of molecules, the gap in r²SCAN+rVV10 was typically 35 to 45% narrower than by G₀W₀ in our tests."], "values": {"r²SCAN_gap_without_the_coupling_eV": 2.17, "r²SCAN_gap_with_the_coupling_eV": 2.17, "valence_top_at": "near k = (0.5, −0.5, 0.25)", "conduction_bottom_at": "near k = (0.5, 0, −0.33)", "valence_spin_splitting_meV": 0, "valence_spin_splitting_coefficient_α_eV_Å": 0, "conduction_spin_splitting_meV": 0, "conduction_spin_splitting_coefficient_α_eV_Å": 0}, "structure": {"cell": {"a": 4.804, "b": 9.708, "c": 12.911, "alpha": 97.16, "beta": 92.05, "gamma": 102.58}, "sites": [["C", "2i", 0.0122, 0.0885, 0.1762], ["C", "2i", 0.0228, 0.7932, 0.7396], ["C", "2i", 0.1928, 0.2085, 0.5954], ["C", "2i", 0.236, 0.1446, 0.102], ["C", "2i", 0.2402, 0.8434, 0.6622], ["C", "2i", 0.2463, 0.7168, 0.0668], ["C", "2i", 0.3054, 0.4295, 0.7324], ["C", "2i", 0.3258, 0.1578, 0.5044], ["C", "2i", 0.4215, 0.6144, 0.4238], ["C", "2i", 0.4427, 0.7376, 0.5096], ["C", "2i", 0.4578, 0.7202, 0.1582], ["C", "2i", 0.4781, 0.5712, 0.1783], ["H", "2i", 0.071, 0.0022, 0.2131], ["H", "2i", 0.0331, 0.6565, 0.0799], ["H", "2i", 0.0839, 0.7074, 0.7767], ["H", "2i", 0.0869, 0.6389, 0.5714], ["H", "2i", 0.0892, 0.3807, 0.7508], ["H", "2i", 0.1777, 0.2299, 0.0642], ["H", "2i", 0.1831, 0.2547, 0.3034], ["H", "2i", 0.1936, 0.9579, 0.8675], ["H", "2i", 0.1848, 0.9315, 0.6269], ["H", "2i", 0.2634, 0.0617, 0.0404], ["H", "2i", 0.2279, 0.824, 0.0551], ["H", "2i", 0.2491, 0.0544, 0.4586], ["H", "2i", 0.2681, 0.5105, 0.1949], ["H", "2i", 0.31, 0.5383, 0.7177], ["H", "2i", 0.3111, 0.6666, -0.0062], ["H", "2i", 0.3302, 0.2193, 0.8566], ["H", "2i", 0.4439, 0.1887, 0.1442], ["H", "2i", 0.3926, 0.7771, 0.2286], ["H", "2i", 0.4547, 0.8837, 0.7009], ["H", "2i", 0.4603, 0.4869, 0.8925], ["O", "2i", -0.0187, 0.1526, 0.6374], ["O", "2i", 0.2391, 0.5033, 0.4103], ["N", "2i", 0.25, 0.7272, 0.5806], ["N", "2i", 0.3554, 0.3483, 0.6358]], "relaxed_in": "r²SCAN+rVV10", "starting_structure": "a measured one from the Crystallography Open Database"}, "ground_state": {"method": "r²SCAN+rVV10", "program": "dft", "energy_above_hull_meV_per_atom": 108, "magnetic_order": "none"}, "notes_on_the_results": {"notes": ["Without the coupling, neither edge is a threefold level that lies clear of the other bands, so no split-off energy is given.", "The remaining notes are on the crystal's structure and ground state.", "Its volume ends 7% smaller than in the measured structure from which it began. The calculation leaves out thermal and zero-point expansion."]}, "run_times": {"this_property": ["r²SCAN single point, 2 runs (72 atoms): 9 s (20 k-points) and 32 s (72 k-points) on 16 vCPUs (Intel Xeon).", "r²SCAN single point with band energies, 3 runs (72 atoms, 20 k-points): from 16 s (bands at 15 k-points) to 32 s (bands at 81 k-points) on 16 vCPUs (Intel Xeon), summing to 73 s.", "r²SCAN+SOC single point with band energies (72 atoms, 20 k-points, with a search for the band edges over many further k-points): 53 s on 16 vCPUs (Intel Xeon).", "Together these used 45 vCPU-minutes."]}}